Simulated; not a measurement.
{"formula": "Ca2SnVO6", "space_group": "P2_1/c", "property": "electric field gradients and quadrupole couplings", "method": {"name": "r²SCAN+U (U = 1 eV on V)", "program": "dft", "known_error": "In our tests on 74 crystals, none a known magnet or with a U, 83 quadrupole couplings lay typically 10% from the measured ones, but small ones can be far off, and in four salts with nearly degenerate d orbitals Fe's Mössbauer splittings were mostly 1.6 to 3 times too large."}, "notes": ["The gradients are for atoms at rest. Vzz is the tensor's principal value of largest size. A coupling is the size of eQVzz/h, for the isotope's tabulated quadrupole moment Q (Stone, IAEA, INDC(NDS)-0833, 2021). A site's number counts its element's sites in the structure's order.", "Spin–orbit coupling is left out, which can move the gradients at and beside Sn. In our tests it moved some heavy elements' by next to nothing, and Bi's in Bi₂Se₃ by over half.", "The gradients are those of the magnetic state, whose order, uneven filling of the orbitals or slight distortion can give a site a gradient or an asymmetry that the structure's symmetry forbids. Where it makes a site's atoms differ, the largest is given. An NQR line leaves out the hyperfine field of that order, which would split it.", "The remaining notes are on the crystal's structure and ground state.", "r²SCAN+U can choose the wrong magnetic order, or give one to a crystal that really has none.", "A U can give moments to a compound with one d electron that really has none, as it does the metal SrVO₃, and VO₂, whose ions really pair."], "caution": "The crystal's structure or ground state is in some doubt; see the notes after the results.", "values": {"sites": {"Ca": {"Vzz_1e21_V_per_m2": -2.46, "asymmetry": 0.27, "isotope": "43Ca", "quadrupole_coupling_size_MHz": 2.43, "highest_NQR_line_MHz": 0.517}, "Sn": {"Vzz_1e21_V_per_m2": 8.16, "asymmetry": 0.33}, "V": {"Vzz_1e21_V_per_m2": 6.57, "asymmetry": 0.16, "Vzz_axis": "towards a neighbouring O", "isotope": "51V", "quadrupole_coupling_size_MHz": 8.26, "highest_NQR_line_MHz": 1.77}, "O1": {"Vzz_1e21_V_per_m2": 7.54, "asymmetry": 0.14, "isotope": "17O", "quadrupole_coupling_size_MHz": 4.67, "highest_NQR_line_MHz": 1.4}, "O2": {"Vzz_1e21_V_per_m2": 5.65, "asymmetry": 0.2, "isotope": "17O", "quadrupole_coupling_size_MHz": 3.5, "highest_NQR_line_MHz": 1.04}, "O3": {"Vzz_1e21_V_per_m2": 7.21, "asymmetry": 0.28, "isotope": "17O", "quadrupole_coupling_size_MHz": 4.47, "highest_NQR_line_MHz": 1.32}}}, "structure": {"cell": {"a": 5.383, "b": 5.553, "c": 9.403, "beta": 124.38}, "sites": [["Ca", "4e", 0.262, 0.0508, 0.7504], ["Sn", "2a", 0, 0, 0], ["V", "2d", 0.5, 0, 0.5], ["O", "4e", 0.1638, 0.0303, 0.255], ["O", "4e", 0.2622, 0.6936, 0.0438], ["O", "4e", 0.3528, 0.2092, 0.0506]], "relaxed_in": "r²SCAN+U (U = 1 eV on V)", "starting_structure": "a calculated one from the Alexandria database"}, "ground_state": {"method": "r²SCAN+U", "program": "dft", "energy_above_hull_meV_per_atom": 28, "magnetic_order": "ferromagnetic"}, "notes_on_the_results": {"notes": ["By Löwdin's projections, V's d orbitals hold 3.12 electrons, and dxy + dx²−y² − (dxz + dyz)/2 − dz² is +0.60, with z along the axis of Vzz. These counts move charge from anions to cations, so they compare only between sites with like neighbours, and to about 0.03 electron. A positive imbalance makes Vzz more positive, but uneven p orbitals, which aren't counted, often outweigh it.", "The remaining notes are on the crystal's structure and ground state.", "The electrons with a U may settle in several states, and this is the lowest that a search found in this cell."]}, "run_times": {"this_property": ["r²SCAN+U single point with electric field gradients (20 atoms, 192 k-points, spin-polarised): 34 s on 16 vCPUs (AMD EPYC).", "r²SCAN+U single point (20 atoms, 192 k-points, spin-polarised): 73 s on 16 vCPUs (AMD EPYC).", "Together these used 29 vCPU-minutes."]}}